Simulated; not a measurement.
{"material": "amorphous Al₀.₅Ta₀.₅O₁.₇₁N₀.₁₉ on monolayer MoSe₂", "family": "amorphous insulators on monolayer channels", "design": {"channel": "MoSe2", "host": "Ta", "guest": "Al", "share": 0.5, "nitrogen": 0.1}, "what": "one cell of amorphous Al₀.₅Ta₀.₅O₁.₇₁N₀.₁₉", "formula": "Al19Ta19N8O64", "method": "Quenched from the melt with the learned potential PET-MAD, which also gave the vibrations, and relaxed with its cell in r²SCAN (our DFT code). The gap with vibrations is from one snapshot, so its difference from the gap at rest is noisy. A gap is at Γ. It passes over one filled level for every 20 anions, and up to as many empty ones that are spread over fewer than ten atoms. The optical permittivity is from r²SCAN in VASP.", "check_against_measurements": {"summary": "This method failed its check, against 20 barriers for holes by photoemission on MoS₂ and WS₂ of one or more layers. A change of insulator was 1.31 eV off (root mean square), where 0.5 was allowed and predicting no change gives 1.28. The values were 1.0 eV off, and the worst, one each of TiO₂ and ZnO, 2.5 eV. Three changes of channel on silica were 0.95 eV off, against 0.57. Six conduction edges by internal photoemission were from 0.4 eV too low to 1.4 eV too high. These figures are from before hydrogen was tethered to the anions in the melt. The channel's gap, which the barrier for electrons subtracts, is unchecked, as are the density, the permittivity and the bonds.", "properties": {}}, "caveats": ["By our own rule, a cell is partly crystallised if its cations' strongest Bragg peak is over half a perfect crystal's. Glassy ones have 0.15 to 0.4 of it, and some lie between.", "The hybrid's gaps of these glasses can miss those of real films by about 2 eV either way. Silica's is 9.9 eV against a measured 8.9 (Afanas'ev and Stesmans, 2000)."], "quench_ps": 13.8, "partly_crystallised": false, "density_g_cm3": 5.814, "optical_permittivity_zz": 3.734, "gap_ev": {"r2scan": 3.649, "hse06": 4.625, "dielectric_dependent_pbe0": 5.542, "dielectric_dependent_pbe0_with_vibrations": 5.246}, "cations": {"Al": {"anions_around": 4.211, "median_bond_angstrom": 1.786}, "Ta": {"anions_around": 5.526, "median_bond_angstrom": 1.976}}, "largest_force_left_ev_angstrom": 0.044, "structure_from_learned_potential": {"lattice_angstrom": [[11.325, 0.0, 0.0], [0.0, 11.325, 0.0], [0.0, 0.0, 11.325]], "sites_fractional": [["Al", 0.4945, 0.5174, 0.0941], ["O", 0.1885, 0.8154, 0.1326], ["O", 0.2628, 0.9617, 0.698], ["Al", 0.8036, 0.2599, 0.472], ["O", 0.5901, 0.9041, 0.403], ["O", 0.6229, 0.5007, 0.191], ["O", 0.5107, 0.903, 0.656], ["Ta", 0.4771, 0.6907, 0.8919], ["O", 0.4815, 0.2187, 0.2552], ["O", 0.1817, 0.546, 0.7707], ["O", 0.1676, 0.8944, 0.3736], ["O", 0.3421, 0.3856, 0.7242], ["O", 0.9174, 0.0685, 0.6572], ["O", 0.6487, 0.0801, 0.7618], ["Ta", 0.2747, 0.2372, 0.6938], ["Al", 0.73, 0.5261, 0.9215], ["O", 0.1918, 0.0123, 0.957], ["O", 0.7288, 0.0612, 0.0933], ["Al", 0.1717, 0.9675, 0.1088], ["Ta", 0.9268, 0.9041, 0.6368], ["O", 0.7994, 0.9041, 0.2692], ["Al", 0.4091, 0.0786, 0.2596], ["Ta", 0.6924, 0.2471, 0.7679], ["O", 0.5531, 0.3147, 0.816], ["Ta", 0.754, 0.9629, 0.4154], ["O", 0.7345, 0.2727, 0.6108], ["O", 0.2017, 0.268, 0.1161], ["O", 0.9297, 0.952, 0.4487], ["O", 0.0838, 0.8468, 0.5789], ["Ta", 0.0999, 0.583, 0.9069], ["Ta", 0.121, 0.2817, 0.4208], ["O", 0.8117, 0.4487, 0.0307], ["O", 0.1571, 0.3337, 0.5973], ["O", 0.4371, 0.5516, 0.8082], ["Al", 0.0538, 0.9986, 0.3617], ["Al", 0.3709, 0.8537, 0.6831], ["N", 0.3843, 0.4131, 0.0019], ["Ta", 0.8371, 0.5816, 0.6972], ["O", 0.2305, 0.6036, 0.019], ["N", 0.4384, 0.687, 0.0669], ["O", 0.7761, 0.6471, 0.8406], ["Ta", 0.243, 0.4264, 0.0886], ["Al", 0.6008, 0.1542, 0.1487], ["O", 0.5013, 0.1649, 0.025], ["O", 0.0718, 0.0478, 0.2038], ["Al", 0.4158, 0.3521, 0.3148], ["Al", 0.7883, 0.9183, 0.1165], ["Ta", 0.3759, 0.0755, 0.9756], ["Ta", 0.1593, 0.7465, 0.4652], ["O", 0.9563, 0.2341, 0.0545], ["Al", 0.067, 0.2028, 0.1569], ["N", 0.1336, 0.1067, 0.4578], ["O", 0.5927, 0.7819, 0.8275], ["Ta", 0.2838, 0.6923, 0.1774], ["Ta", 0.766, 0.4245, 0.2095], ["Al", 0.9977, 0.1998, 0.6544], ["O", 0.0385, 0.6785, 0.3837], ["Ta", 0.5127, 0.8605, 0.102], ["O", 0.9039, 0.514, 0.2386], ["N", 0.7503, 0.9041, 0.5827], ["O", 0.7166, 0.2673, 0.1457], ["O", 0.958, 0.4986, 0.6213], ["O", 0.5439, 0.6754, 0.4011], ["O", 0.9556, 0.2556, 0.5132], ["O", 0.0288, 0.7277, 0.9207], ["O", 0.5355, 0.0112, 0.1936], ["N", 0.4087, 0.8211, 0.2357], ["O", 0.0296, 0.9181, 0.7908], ["O", 0.33, 0.8316, 0.5296], ["O", 0.0265, 0.2712, 0.2868], ["O", 0.6999, 0.5557, 0.5911], ["O", 0.8164, 0.8848, 0.8001], ["Ta", 0.9224, 0.3564, 0.9079], ["O", 0.3376, 0.1628, 0.837], ["O", 0.9874, 0.3009, 0.7717], ["Ta", 0.5587, 0.546, 0.5007], ["O", 0.764, 0.3654, 0.3643], ["O", 0.2871, 0.6903, 0.3528], ["O", 0.307, 0.0515, 0.1417], ["O", 0.0884, 0.4259, 0.9899], ["O", 0.3781, 0.0038, 0.3904], ["O", 0.4355, 0.5832, 0.5926], ["O", 0.5861, 0.5587, 0.964], ["O", 0.7688, 0.423, 0.8029], ["O", 0.9145, 0.9113, 0.0347], ["O", 0.2748, 0.3027, 0.3611], ["O", 0.3837, 0.4717, 0.2118], ["O", 0.6692, 0.8218, 0.0831], ["Al", 0.9362, 0.8506, 0.8985], ["Al", 0.4343, 0.4018, 0.8513], ["O", 0.954, 0.52, 0.8465], ["N", 0.442, 0.9222, 0.9583], ["O", 0.51, 0.4111, 0.4234], ["N", 0.8013, 0.2253, 0.8952], ["Al", 0.1039, 0.4871, 0.5829], ["O", 0.3471, 0.7338, 0.7744], ["Al", 0.3178, 0.5828, 0.6981], ["Al", 0.809, 0.1811, 0.0452], ["Ta", 0.4491, 0.8195, 0.3942], ["Al", 0.0388, 0.5427, 0.3059], ["N", 0.3473, 0.1564, 0.5728], ["O", 0.2049, 0.6109, 0.5722], ["O", 0.7492, 0.1249, 0.4081], ["O", 0.1305, 0.1411, 0.7261], ["Al", 0.1534, 0.0053, 0.8035], ["O", 0.1659, 0.5473, 0.2112], ["O", 0.0844, 0.4541, 0.4269], ["Ta", 0.6626, 0.9186, 0.7267], ["Ta", 0.2654, 0.0213, 0.5189], ["O", 0.8965, 0.7264, 0.6499]]}, "structure_after_r2scan": {"lattice_angstrom": [[11.124, -0.091, -0.1], [-0.091, 11.438, 0.149], [-0.1, 0.149, 11.422]], "sites_fractional": [["Al", 0.4959, 0.5179, 0.0974], ["O", 0.1834, 0.8179, 0.1285], ["O", 0.2703, 0.9608, 0.7008], ["Al", 0.8, 0.2562, 0.471], ["O", 0.591, 0.8957, 0.402], ["O", 0.6271, 0.5007, 0.1922], ["O", 0.5129, 0.8975, 0.6541], ["Ta", 0.4841, 0.6827, 0.8923], ["O", 0.4831, 0.2125, 0.2623], ["O", 0.1883, 0.5749, 0.7876], ["O", 0.1523, 0.8804, 0.3621], ["O", 0.3249, 0.3997, 0.7295], ["O", 0.9197, 0.0639, 0.6668], ["O", 0.6468, 0.081, 0.7569], ["Ta", 0.276, 0.2433, 0.6947], ["Al", 0.7291, 0.5181, 0.9154], ["O", 0.1873, 0.0176, 0.9565], ["O", 0.7319, 0.0635, 0.0966], ["Al", 0.1588, 0.9688, 0.1061], ["Ta", 0.9305, 0.9031, 0.6389], ["O", 0.8139, 0.9136, 0.2743], ["Al", 0.4085, 0.0724, 0.2601], ["Ta", 0.6865, 0.2483, 0.7642], ["O", 0.542, 0.3116, 0.8064], ["Ta", 0.753, 0.9628, 0.4172], ["O", 0.7359, 0.2714, 0.6095], ["O", 0.2024, 0.2714, 0.1164], ["O", 0.9312, 0.9572, 0.459], ["O", 0.0859, 0.8418, 0.5798], ["Ta", 0.094, 0.5902, 0.9128], ["Ta", 0.119, 0.2731, 0.4188], ["O", 0.8122, 0.4423, 0.0254], ["O", 0.1556, 0.3312, 0.5911], ["O", 0.4558, 0.5499, 0.7965], ["Al", 0.0529, 0.9948, 0.3614], ["Al", 0.371, 0.8477, 0.6821], ["N", 0.3794, 0.4251, 0.9975], ["Ta", 0.8361, 0.5805, 0.6912], ["O", 0.2278, 0.6106, 0.026], ["N", 0.4419, 0.6917, 0.0646], ["O", 0.7624, 0.6381, 0.8275], ["Ta", 0.2433, 0.4302, 0.0917], ["Al", 0.6018, 0.1533, 0.1546], ["O", 0.4996, 0.1778, 0.0337], ["O", 0.0676, 0.0493, 0.2045], ["Al", 0.419, 0.3442, 0.3164], ["Al", 0.7999, 0.9261, 0.1223], ["Ta", 0.3716, 0.0865, 0.9842], ["Ta", 0.1561, 0.746, 0.4661], ["O", 0.9576, 0.2362, 0.0502], ["Al", 0.0668, 0.2024, 0.1568], ["N", 0.1419, 0.0991, 0.454], ["O", 0.5927, 0.7934, 0.8445], ["Ta", 0.2826, 0.6997, 0.1747], ["Ta", 0.7699, 0.4225, 0.2058], ["Al", 0.9946, 0.1972, 0.6581], ["O", 0.0347, 0.6677, 0.3892], ["Ta", 0.5181, 0.8637, 0.0972], ["O", 0.909, 0.515, 0.2277], ["N", 0.751, 0.9052, 0.5855], ["O", 0.7188, 0.2664, 0.1466], ["O", 0.9537, 0.4942, 0.6158], ["O", 0.5407, 0.6735, 0.3905], ["O", 0.9553, 0.2452, 0.513], ["O", 0.0105, 0.7247, 0.9355], ["O", 0.5361, 0.0106, 0.1948], ["N", 0.4088, 0.8254, 0.2297], ["O", 0.0385, 0.9099, 0.7923], ["O", 0.3264, 0.8304, 0.5303], ["O", 0.0217, 0.2617, 0.2858], ["O", 0.6981, 0.5571, 0.5843], ["O", 0.8184, 0.884, 0.8045], ["Ta", 0.9237, 0.3551, 0.9031], ["O", 0.3318, 0.1736, 0.8414], ["O", 0.9927, 0.2963, 0.7734], ["Ta", 0.5536, 0.547, 0.4951], ["O", 0.7696, 0.3619, 0.3602], ["O", 0.2892, 0.6954, 0.3537], ["O", 0.3001, 0.0509, 0.1451], ["O", 0.0863, 0.4313, 0.9918], ["O", 0.3787, 0.0003, 0.3931], ["O", 0.4308, 0.5863, 0.585], ["O", 0.5885, 0.5524, 0.969], ["O", 0.7652, 0.4177, 0.7987], ["O", 0.9276, 0.9236, 0.0373], ["O", 0.2733, 0.3001, 0.3602], ["O", 0.3895, 0.462, 0.2107], ["O", 0.6788, 0.8298, 0.0894], ["Al", 0.9397, 0.857, 0.9042], ["Al", 0.4328, 0.4059, 0.8505], ["O", 0.9521, 0.5184, 0.8393], ["N", 0.4444, 0.9425, 0.9643], ["O", 0.5082, 0.408, 0.4267], ["N", 0.7965, 0.2253, 0.8935], ["Al", 0.0959, 0.4798, 0.566], ["O", 0.3563, 0.7302, 0.7769], ["Al", 0.3181, 0.5746, 0.6971], ["Al", 0.8069, 0.185, 0.0439], ["Ta", 0.4427, 0.8139, 0.3905], ["Al", 0.0418, 0.5431, 0.3028], ["N", 0.3574, 0.1637, 0.5806], ["O", 0.1999, 0.6, 0.5726], ["O", 0.7414, 0.1229, 0.4106], ["O", 0.1353, 0.1381, 0.7178], ["Al", 0.1599, 0.0053, 0.8023], ["O", 0.1727, 0.5494, 0.2157], ["O", 0.0777, 0.4436, 0.417], ["Ta", 0.6643, 0.9215, 0.7283], ["Ta", 0.2787, 0.0291, 0.5264], ["O", 0.8966, 0.7263, 0.6512]]}, "run_times": ["r²SCAN and HSE06 on the channel in our DFT code, 2 runs (3 to 12 atoms): 10 to 58 s each on 16 vCPUs (AMD EPYC).", "melt, quench and vibrations of the glass with PET-MAD, 6 runs (110 atoms): 1,590 to 1,681 s each on 4 vCPUs (AMD EPYC).", "r²SCAN relaxation of the glass in our DFT code, 6 runs (110 atoms): 153 to 321 s each on 16 vCPUs (AMD EPYC, Intel Xeon).", "levels of the glass in our DFT code, once with HSE06 and twice with dielectric-dependent PBE0, 6 runs (110 atoms): 190 to 351 s each on 16 vCPUs (AMD EPYC).", "melt and quench of the film with PET-MAD, 16 runs (140 atoms): 858 to 1,289 s each on 4 vCPUs (Intel Xeon).", "relaxation of the sheet on the film with PET-MAD and D3, 16 runs (176 atoms): 309 to 745 s each on 4 vCPUs (AMD EPYC, Intel Xeon).", "r²SCAN+rVV10 relaxation of the stack in our DFT code, 16 runs (176 atoms): 89 to 219 s each on 16 vCPUs (AMD EPYC, Intel Xeon)."]}